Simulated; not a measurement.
{"formula": "La3Si6N11", "space_group": "P4bm", "property": "infrared spectrum", "method": {"name": "r²SCAN, from the harmonic vibrations at Γ and the Born charges", "program": "dft", "known_error": "In our tests of r²SCAN on 200 measured infrared and Raman lines of 41 crystals, half of the frequencies were within 1.6% and nine in ten within 7%, soft ones worst, but no intensity was compared with a measurement."}, "notes": ["By symmetry, the optical modes are 12B1 + 16B2, seen in Raman spectra alone; 16A1 + 30E, seen in both Raman and infrared spectra; and 13A2, seen in neither.", "Only a few kinds of bond are examined in naming a mode's motion, so it may also stretch others.", "The lines are at their harmonic, transverse frequencies. Stability away from Γ wasn't calculated. Intensities are areas, averaged over directions and for a mole of the formula as it's written. A relative one has the largest as 100, and is null where symmetry forbids the line. Brackets give the direction of the field that is absorbed. Only the main shares of the kinetic energy are given.", "The remaining notes are on the crystal's structure and ground state.", "The gap in r²SCAN is typically 20 to 30% too narrow, by our tests."], "values": {"infrared_active_lines": 46, "strongest_line_cm-1": 828, "its_intensity_km_per_mol": 4738, "total_intensity_km_per_mol": 27216, "highest_polar_longitudinal_frequency_cm-1": 1163, "lines": [{"frequency_cm-1": 76, "symmetry": "E (⊥ c)", "relative_intensity": 0, "raman_active": true, "kinetic_energy": "La 92%"}, {"frequency_cm-1": 82, "symmetry": "B2", "relative_intensity": null, "raman_active": true, "kinetic_energy": "La 96%"}, {"frequency_cm-1": 99, "symmetry": "A1 (∥ c)", "relative_intensity": 1, "raman_active": true, "kinetic_energy": "La 91%"}, {"frequency_cm-1": 112, "symmetry": "B1", "relative_intensity": null, "raman_active": true, "kinetic_energy": "La 85%"}, {"frequency_cm-1": 115, "symmetry": "E (⊥ c)", "relative_intensity": 3, "raman_active": true, "kinetic_energy": "La 90%"}, {"frequency_cm-1": 117, "symmetry": "A2", "relative_intensity": null, "raman_active": false, "kinetic_energy": "La 94%"}, {"frequency_cm-1": 137, "symmetry": "A2", "relative_intensity": null, "raman_active": false, "kinetic_energy": "La 96%"}, {"frequency_cm-1": 144, "symmetry": "A1 (∥ c)", "relative_intensity": 0, "raman_active": true, "kinetic_energy": "La 91%"}, {"frequency_cm-1": 155, "symmetry": "E (⊥ c)", "relative_intensity": 2, "raman_active": true, "kinetic_energy": "La 90%"}, {"frequency_cm-1": 166, "symmetry": "E (⊥ c)", "relative_intensity": 5, "raman_active": true, "kinetic_energy": "La 61%, N 21%, Si 17%"}, {"frequency_cm-1": 174, "symmetry": "A1 (∥ c)", "relative_intensity": 9, "raman_active": true, "kinetic_energy": "La 48%, Si 27%, N 25%"}, {"frequency_cm-1": 182, "symmetry": "B2", "relative_intensity": null, "raman_active": true, "kinetic_energy": "La 96%"}, {"frequency_cm-1": 191, "symmetry": "B1", "relative_intensity": null, "raman_active": true, "kinetic_energy": "N 80%"}, {"frequency_cm-1": 193, "symmetry": "E (⊥ c)", "relative_intensity": 17, "raman_active": true, "kinetic_energy": "N 41%, Si 33%, La 26%"}, {"frequency_cm-1": 198, "symmetry": "E (⊥ c)", "relative_intensity": 10, "raman_active": true, "kinetic_energy": "La 58%, Si 21%, N 21%"}, {"frequency_cm-1": 211, "symmetry": "B2", "relative_intensity": null, "raman_active": true, "kinetic_energy": "N 50%, Si 47%"}, {"frequency_cm-1": 219, "symmetry": "A1 (∥ c)", "relative_intensity": 0, "raman_active": true, "kinetic_energy": "N 58%, Si 35%"}, {"frequency_cm-1": 229, "symmetry": "B1", "relative_intensity": null, "raman_active": true, "kinetic_energy": "N 62%, Si 33%"}, {"frequency_cm-1": 236, "symmetry": "A2", "relative_intensity": null, "raman_active": false, "kinetic_energy": "N 62%, Si 37%"}, {"frequency_cm-1": 241, "symmetry": "E (⊥ c)", "relative_intensity": 1, "raman_active": true, "kinetic_energy": "N 53%, Si 37%"}, {"frequency_cm-1": 251, "symmetry": "B2", "relative_intensity": null, "raman_active": true, "kinetic_energy": "N 84%"}, {"frequency_cm-1": 261, "symmetry": "E (⊥ c)", "relative_intensity": 3, "raman_active": true, "kinetic_energy": "N 74%, Si 20%"}, {"frequency_cm-1": 278, "symmetry": "A1 (∥ c)", "relative_intensity": 1, "raman_active": true, "kinetic_energy": "N 80%, Si 17%"}, {"frequency_cm-1": 285, "symmetry": "B2", "relative_intensity": null, "raman_active": true, "kinetic_energy": "N 84%, Si 16%"}, {"frequency_cm-1": 288, "symmetry": "B1", "relative_intensity": null, "raman_active": true, "kinetic_energy": "N 60%, Si 40%"}, {"frequency_cm-1": 296, "symmetry": "A2", "relative_intensity": null, "raman_active": false, "kinetic_energy": "N 59%, Si 35%"}, {"frequency_cm-1": 301, "symmetry": "E (⊥ c)", "relative_intensity": 3, "raman_active": true, "kinetic_energy": "N 68%, Si 31%"}, {"frequency_cm-1": 314, "symmetry": "E (⊥ c)", "relative_intensity": 2, "raman_active": true, "kinetic_energy": "N 58%, Si 41%"}, {"frequency_cm-1": 335, "symmetry": "A2", "relative_intensity": null, "raman_active": false, "kinetic_energy": "Si 66%, N 33%"}, {"frequency_cm-1": 348, "symmetry": "B2", "relative_intensity": null, "raman_active": true, "kinetic_energy": "N 61%, Si 38%"}, {"frequency_cm-1": 358, "symmetry": "E (⊥ c)", "relative_intensity": 0, "raman_active": true, "kinetic_energy": "N 59%, Si 39%"}, {"frequency_cm-1": 398, "symmetry": "B2", "relative_intensity": null, "raman_active": true, "kinetic_energy": "N 69%, Si 30%"}, {"frequency_cm-1": 399, "symmetry": "E (⊥ c)", "relative_intensity": 15, "raman_active": true, "kinetic_energy": "N 88%"}, {"frequency_cm-1": 403, "symmetry": "A2", "relative_intensity": null, "raman_active": false, "kinetic_energy": "N 56%, Si 44%"}, {"frequency_cm-1": 406, "symmetry": "A1 (∥ c)", "relative_intensity": 0, "raman_active": true, "kinetic_energy": "N 91%"}, {"frequency_cm-1": 417, "symmetry": "B1", "relative_intensity": null, "raman_active": true, "kinetic_energy": "N 54%, Si 46%"}, {"frequency_cm-1": 419, "symmetry": "E (⊥ c)", "relative_intensity": 14, "raman_active": true, "kinetic_energy": "N 71%, Si 27%"}, {"frequency_cm-1": 438, "symmetry": "B1", "relative_intensity": null, "raman_active": true, "kinetic_energy": "Si 83%, N 16%"}, {"frequency_cm-1": 439, "symmetry": "E (⊥ c)", "relative_intensity": 7, "raman_active": true, "kinetic_energy": "N 61%, Si 38%"}, {"frequency_cm-1": 445, "symmetry": "A2", "relative_intensity": null, "raman_active": false, "kinetic_energy": "N 54%, Si 45%"}, {"frequency_cm-1": 445, "symmetry": "A1 (∥ c)", "relative_intensity": 22, "raman_active": true, "kinetic_energy": "N 69%, Si 31%"}, {"frequency_cm-1": 469, "symmetry": "A1 (∥ c)", "relative_intensity": 0, "raman_active": true, "kinetic_energy": "N 59%, Si 41%"}, {"frequency_cm-1": 473, "symmetry": "E (⊥ c)", "relative_intensity": 25, "raman_active": true, "kinetic_energy": "N 50%, Si 50%"}, {"frequency_cm-1": 480, "symmetry": "B2", "relative_intensity": null, "raman_active": true, "kinetic_energy": "N 93%"}, {"frequency_cm-1": 484, "symmetry": "E (⊥ c)", "relative_intensity": 9, "raman_active": true, "kinetic_energy": "N 66%, Si 34%"}, {"frequency_cm-1": 484, "symmetry": "B1", "relative_intensity": null, "raman_active": true, "kinetic_energy": "N 95%"}, {"frequency_cm-1": 506, "symmetry": "B2", "relative_intensity": null, "raman_active": true, "kinetic_energy": "N 53%, Si 46%"}, {"frequency_cm-1": 518, "symmetry": "E (⊥ c)", "relative_intensity": 12, "raman_active": true, "kinetic_energy": "N 54%, Si 45%"}, {"frequency_cm-1": 540, "symmetry": "A1 (∥ c)", "relative_intensity": 14, "raman_active": true, "kinetic_energy": "N 55%, Si 45%"}, {"frequency_cm-1": 545, "symmetry": "E (⊥ c)", "relative_intensity": 0, "raman_active": true, "kinetic_energy": "N 74%, Si 26%"}, {"frequency_cm-1": 554, "symmetry": "B2", "relative_intensity": null, "raman_active": true, "kinetic_energy": "Si 63%, N 37%"}, {"frequency_cm-1": 561, "symmetry": "A1 (∥ c)", "relative_intensity": 1, "raman_active": true, "kinetic_energy": "N 77%, Si 23%"}, {"frequency_cm-1": 565, "symmetry": "A2", "relative_intensity": null, "raman_active": false, "kinetic_energy": "N 65%, Si 35%"}, {"frequency_cm-1": 567, "symmetry": "E (⊥ c)", "relative_intensity": 2, "raman_active": true, "kinetic_energy": "Si 58%, N 42%"}, {"frequency_cm-1": 585, "symmetry": "A2", "relative_intensity": null, "raman_active": false, "kinetic_energy": "N 77%, Si 23%"}, {"frequency_cm-1": 617, "symmetry": "E (⊥ c)", "relative_intensity": 9, "raman_active": true, "kinetic_energy": "Si 60%, N 39%"}, {"frequency_cm-1": 633, "symmetry": "A1 (∥ c)", "relative_intensity": 15, "raman_active": true, "kinetic_energy": "Si 53%, N 46%"}, {"frequency_cm-1": 637, "symmetry": "B2", "relative_intensity": null, "raman_active": true, "kinetic_energy": "Si 78%, N 22%"}, {"frequency_cm-1": 638, "symmetry": "B1", "relative_intensity": null, "raman_active": true, "kinetic_energy": "Si 75%, N 25%", "motion": "stretches Si–N"}, {"frequency_cm-1": 641, "symmetry": "E (⊥ c)", "relative_intensity": 14, "raman_active": true, "kinetic_energy": "N 50%, Si 49%"}, {"frequency_cm-1": 671, "symmetry": "A1 (∥ c)", "relative_intensity": 3, "raman_active": true, "kinetic_energy": "Si 82%, N 17%"}, {"frequency_cm-1": 687, "symmetry": "B1", "relative_intensity": null, "raman_active": true, "kinetic_energy": "N 53%, Si 46%", "motion": "stretches Si–N"}, {"frequency_cm-1": 702, "symmetry": "E (⊥ c)", "relative_intensity": 0, "raman_active": true, "kinetic_energy": "Si 52%, N 48%", "motion": "stretches Si–N"}, {"frequency_cm-1": 703, "symmetry": "B2", "relative_intensity": null, "raman_active": true, "kinetic_energy": "Si 60%, N 40%", "motion": "stretches Si–N"}, {"frequency_cm-1": 704, "symmetry": "E (⊥ c)", "relative_intensity": 24, "raman_active": true, "kinetic_energy": "Si 53%, N 47%", "motion": "stretches Si–N"}, {"frequency_cm-1": 724, "symmetry": "A2", "relative_intensity": null, "raman_active": false, "kinetic_energy": "N 52%, Si 48%", "motion": "stretches Si–N"}, {"frequency_cm-1": 745, "symmetry": "B2", "relative_intensity": null, "raman_active": true, "kinetic_energy": "N 52%, Si 48%", "motion": "stretches Si–N"}, {"frequency_cm-1": 751, "symmetry": "A1 (∥ c)", "relative_intensity": 40, "raman_active": true, "kinetic_energy": "Si 51%, N 49%", "motion": "stretches Si–N"}, {"frequency_cm-1": 813, "symmetry": "B1", "relative_intensity": null, "raman_active": true, "kinetic_energy": "N 72%, Si 28%", "motion": "stretches Si–N"}, {"frequency_cm-1": 828, "symmetry": "E (⊥ c)", "relative_intensity": 100, "raman_active": true, "kinetic_energy": "N 76%, Si 24%", "motion": "stretches Si–N"}, {"frequency_cm-1": 845, "symmetry": "A1 (∥ c)", "relative_intensity": 51, "raman_active": true, "kinetic_energy": "N 82%, Si 18%", "motion": "stretches Si–N"}, {"frequency_cm-1": 852, "symmetry": "E (⊥ c)", "relative_intensity": 2, "raman_active": true, "kinetic_energy": "N 84%, Si 16%", "motion": "stretches Si–N"}, {"frequency_cm-1": 855, "symmetry": "B2", "relative_intensity": null, "raman_active": true, "kinetic_energy": "N 82%, Si 18%", "motion": "stretches Si–N"}, {"frequency_cm-1": 875, "symmetry": "A2", "relative_intensity": null, "raman_active": false, "kinetic_energy": "N 83%, Si 17%", "motion": "stretches Si–N"}, {"frequency_cm-1": 920, "symmetry": "A2", "relative_intensity": null, "raman_active": false, "kinetic_energy": "N 79%, Si 21%", "motion": "stretches Si–N"}, {"frequency_cm-1": 922, "symmetry": "B1", "relative_intensity": null, "raman_active": true, "kinetic_energy": "N 82%, Si 18%", "motion": "stretches Si–N"}, {"frequency_cm-1": 927, "symmetry": "A1 (∥ c)", "relative_intensity": 3, "raman_active": true, "kinetic_energy": "N 83%, Si 17%", "motion": "stretches Si–N"}, {"frequency_cm-1": 928, "symmetry": "E (⊥ c)", "relative_intensity": 38, "raman_active": true, "kinetic_energy": "N 81%, Si 19%", "motion": "stretches Si–N"}, {"frequency_cm-1": 938, "symmetry": "E (⊥ c)", "relative_intensity": 12, "raman_active": true, "kinetic_energy": "N 86%", "motion": "stretches Si–N"}, {"frequency_cm-1": 960, "symmetry": "B2", "relative_intensity": null, "raman_active": true, "kinetic_energy": "N 85%", "motion": "stretches Si–N"}, {"frequency_cm-1": 969, "symmetry": "A2", "relative_intensity": null, "raman_active": false, "kinetic_energy": "N 75%, Si 24%", "motion": "stretches Si–N"}, {"frequency_cm-1": 978, "symmetry": "A1 (∥ c)", "relative_intensity": 20, "raman_active": true, "kinetic_energy": "N 82%, Si 17%", "motion": "stretches Si–N"}, {"frequency_cm-1": 980, "symmetry": "E (⊥ c)", "relative_intensity": 31, "raman_active": true, "kinetic_energy": "N 86%", "motion": "stretches Si–N"}, {"frequency_cm-1": 988, "symmetry": "B1", "relative_intensity": null, "raman_active": true, "kinetic_energy": "N 91%", "motion": "stretches Si–N"}, {"frequency_cm-1": 1000, "symmetry": "E (⊥ c)", "relative_intensity": 7, "raman_active": true, "kinetic_energy": "N 83%, Si 17%", "motion": "stretches Si–N"}, {"frequency_cm-1": 1033, "symmetry": "B2", "relative_intensity": null, "raman_active": true, "kinetic_energy": "N 82%, Si 18%", "motion": "stretches Si–N"}, {"frequency_cm-1": 1144, "symmetry": "E (⊥ c)", "relative_intensity": 26, "raman_active": true, "kinetic_energy": "N 83%, Si 17%", "motion": "stretches Si–N"}]}, "structure": {"cell": {"a": 10.197, "c": 4.85}, "sites": [["La", "2a", 0, 0, 0], ["La", "4c", 0.181, 0.681, 0.0132], ["Si", "4c", 0.3833, 0.8833, 0.0442], ["Si", "8d", 0.0783, 0.2094, 0.5344], ["N", "2b", 0.5, 0, 0.0696], ["N", "4c", 0.3463, 0.8463, 0.6981], ["N", "8d", 0.0744, 0.233, 0.1817], ["N", "8d", 0.0799, 0.822, 0.6406]], "relaxed_in": "r²SCAN", "starting_structure": "a measured one from the Crystallography Open Database"}, "ground_state": {"method": "r²SCAN", "program": "dft", "energy_above_hull_meV_per_atom": 0, "magnetic_order": "none"}, "notes_on_the_results": {"notes": ["The Born charges, as means over directions and each element's atoms, are 3.97 for La, 3.24 for Si and −2.85 for N. A line's dipole needn't follow from the mean Born charges, since their principal values run from 2.54 to 3.98 for Si and from −4.56 to −1.29 for N."]}, "run_times": {"this_property": ["r²SCAN DFPT Γ-point phonons, permittivity and Born charges with their ground state (40 atoms, 24 k-points, further k-points of its own for the field's response): 2.2 min on 16 vCPUs (AMD EPYC)."]}}